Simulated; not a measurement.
{"formula": "Cs2NaScF6", "space_group": "Fm-3m", "property": "Seebeck coefficient against doping and temperature", "of": {"carriers": "holes"}, "method": {"name": "Boltzmann equation at a constant relaxation time, on HSE06's bands with spin–orbit coupling, as our own script fitted them to its levels and r²SCAN's", "program": "The DFT code and BoltzTraP2 26.3.1", "known_error": "In our only tests with gaps over 1 eV in r²SCAN, on three oxides and TiCoSb, whose gaps reach 2.2 eV, it fell short of all 14 measured coefficients, typically by a third."}, "notes": ["BoltzTraP2 interpolated the bands from 55 k-points that symmetry leaves distinct, and misses further points near the edges by about 1 meV.", "Each mass is that of one parabolic band with as many holes and the same conductivity or Seebeck coefficient.", "While one sign of carrier conducts, the coefficient depends on how the relaxation time changes with energy, and not on its length. The second set of values has scattering in proportion to the density of states, which in doped crystals missed measurements by more, nearly always falling short, and sometimes had the wrong sign.", "Doping only moves the Fermi level in the static crystal's bands, which is crude at 10²¹ per cm³. Phonon drag and polarons are left out, and whether the crystal can be so doped or so heated isn't calculated.", "The remaining notes are on the crystal's structure and ground state.", "The gap of a halide in r²SCAN is typically 25 to 35% too narrow, by our tests."], "caution": "Some of these results are doubtful; see the notes after them.", "structure": {"cell": {"a": 8.823}, "sites": [["Cs", "8c", 0.25, 0.25, 0.25], ["Na", "4a", 0, 0, 0], ["Sc", "4b", 0.5, 0.5, 0.5], ["F", "24e", 0.2697, 0, 0]], "relaxed_in": "r²SCAN", "starting_structure": "a calculated one from the Materials Project"}, "values": {"net_doping_per_cm3": [1e+18, 1e+19, 1e+20, 1e+21], "seebeck_coefficient_microvolt_per_K": {"300 K": [796, 598, 399, 201], "600 K": [869, 671, 472, 276], "900 K": [914, 716, 518, 320]}, "seebeck_coefficient_with_scattering_by_density_of_states_microvolt_per_K": {"300 K": [762, 564, 365, 165], "600 K": [826, 628, 429, 232], "900 K": [880, 682, 484, 287]}, "conductivity_over_relaxation_time_1e18_per_ohm_m_s": {"300 K": [0.0043, 0.043, 0.43, 4.2], "600 K": [0.0028, 0.028, 0.28, 2.7], "900 K": [0.0021, 0.021, 0.21, 2.0]}, "fermi_level_below_the_valence_band_top_eV": {"300 K": [-0.18, -0.13, -0.06, 0.0], "600 K": [-0.43, -0.31, -0.19, -0.06], "900 K": [-0.69, -0.51, -0.33, -0.15]}, "conductivity_mass_in_electron_masses": {"300 K": [6.6, 6.6, 6.6, 6.7], "600 K": [9.9, 9.9, 10, 10], "900 K": [14, 14, 14, 14]}, "seebeck_mass_in_electron_masses": {"300 K": [10, 10, 10, 9.7], "600 K": [9.2, 9.2, 9.1, 9.0], "900 K": [8.7, 8.7, 8.7, 8.6]}, "highest_power_factor_over_relaxation_time_1e10_W_per_m_K2_s": {"300 K": 17, "600 K": 21, "900 K": 21}, "doping_at_that_power_factor_per_cm3": {"300 K": 1e+21, "600 K": 1e+21, "900 K": 1e+21}, "seebeck_coefficient_at_that_power_factor_microvolt_per_K": {"300 K": 201, "600 K": 276, "900 K": 320}, "gap_of_these_bands_eV": 9.35}, "ground_state": {"method": "r²SCAN", "program": "dft", "energy_above_hull_meV_per_atom": 0, "magnetic_order": "none"}, "notes_on_the_results": {"notes": ["The holes are so heavy that they may hop rather than move in bands, which the calculation assumes.", "The bands are r²SCAN's, corrected by a fit to HSE06's own levels at 38 k-points. Near the edges the fit misses a point that is left out of it by about 9 meV, on average.", "The bands have a gap of 9.35 eV, against a gap of 7.62 eV in r²SCAN with spin–orbit coupling.", "Within 0.3 eV of their top, the valence bands have maxima at Γ (one valley, shared by 2 bands), at L (4 valleys, 0.11 eV lower), at Γ (one valley, shared by 2 bands, 0.12 eV lower), at X (3 valleys, 0.14 eV lower) and further off at other points. Valleys with a barrier of under 15 meV between them count as one.", "The highest power factor is sought among the dopings of 10¹⁷ to 10²¹ per cm³ that give the coefficient the carriers' own sign, and leave the Fermi level within 0.5 eV of the gap. At 300, 600 and 900 K it is still rising at one of those limits."]}, "run_times": {"this_property": ["r²SCAN+SOC single point with band energies, 4 runs (10 atoms, 4×4×4 k-mesh): from 7 s (bands at 16 k-points) to 10 s (bands at 26 k-points) on 16 vCPUs (AMD EPYC), summing to 32 s.", "r²SCAN+SOC single point with band energies (10 atoms, 4×4×4 k-mesh, bands at 4 k-points): 12 s on 4 vCPUs (AMD EPYC).", "Gaussian-process model of a hybrid's correction to the bands, 4 runs: 1 to 2 s each on 4 vCPUs (Intel Xeon), summing to 5 s.", "HSE06+SOC single point with band energies, 2 runs (10 atoms, 3×3×3 k-mesh, light settings): 39 s (bands at 20 k-points) and 43 s (bands at 14 k-points) on 16 vCPUs (AMD EPYC).", "BoltzTraP2, band interpolation and Boltzmann transport (10 atoms, 21 bands, 55 irreducible k-points): 9 s on 4 vCPUs (Intel Xeon).", "BoltzTraP2, band interpolation and search for valleys (10 atoms, 21 bands, 55 irreducible k-points): 3 s on 4 vCPUs (Intel Xeon).", "Together these used 32 vCPU-minutes."]}}